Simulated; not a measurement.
{"formula": "AcAlRuO6", "space_group": "P-31c", "property": "a calculation that gave no result", "of": {"calculation": "magnetocrystalline anisotropy", "settings": {"functional": "r2SCAN", "self-consistent": false}}, "method": {"name": "magnetocrystalline anisotropy, for the crystal as relaxed in r²SCAN", "program": "dft"}, "notes": ["The remaining notes are on the crystal's structure and ground state.", "The magnetic orders were compared without spin–orbit coupling, which is strong on Ru, and can change which is lowest.", "r²SCAN can choose the wrong magnetic order, or give one to a crystal that really has none."], "caution": "The crystal's structure or ground state is in some doubt; see the notes after the results.", "structure": {"cell": {"a": 5.065, "c": 10.689}, "sites": [["Al", "2c", "1/3", "2/3", 0.25], ["Ac", "2b", 0, 0, 0], ["Ru", "2d", "2/3", "1/3", 0.25], ["O", "12i", 0.0022, 0.3889, 0.1493]], "relaxed_in": "r²SCAN", "starting_structure": "a calculated one from the Alexandria database"}, "ground_state": {"method": "r²SCAN", "program": "dft", "energy_above_hull_meV_per_atom": 26, "magnetic_order": "antiferromagnetic"}, "notes_on_the_results": {"notes": ["The anisotropy is not settled, since second variation couldn't be solved, and self-consistent runs alone aren't made for an order of so low a symmetry. The finest k-mesh has 32 points, with a smearing of 0.05 eV.", "The remaining notes are on the crystal's structure and ground state.", "In its magnetic order, a distortion strains the crystal by up to 2.2% and shifts atoms by up to 0.07 Å, which is averaged out in the structure that is given.", "The ground state's band edges weren't searched for again with spin–orbit coupling, so its gap with that may be too wide.", "Without a U, the gap in r²SCAN of a compound with moments on an open d shell can be several times too narrow."]}, "run_times": {"this_calculation": ["r²SCAN single point with force-theorem magnetic anisotropy, stopped by an error (36 atoms, 32 k-points, spin-polarised): 2.4 min on 16 vCPUs (Intel Xeon).", "r²SCAN single point (36 atoms, 32 k-points, spin-polarised): 79 s on 16 vCPUs (Intel Xeon).", "pymatgen, Ewald sums of magnetic dipoles: 1 s on 4 vCPUs (Intel Xeon).", "Together these used 60 vCPU-minutes."]}}